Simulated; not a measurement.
{"formula": "AlAs", "space_group": "F-43m", "property": "a dopant's or impurity's charge states, levels and formation energy", "of": {"defect": "Sb on As's site"}, "series": ["Guests on As's site in AlAs (F-43m)", "Sb on As's site in different crystals"], "results": {"r²SCAN": {"method": {"name": "r²SCAN supercell at one k-point, searched from several starting structures in PBEsol, corrected for its size, and set against HSE06's band edges, with the energies of the states that are stable or nearly so from a larger supercell of 128 atoms", "program": "VASP 6.6.1 for the supercells and the alignment of the band edges, and our DFT code for the host's permittivities, gap in HSE06 and competing phases, with our own scripts for the search, the relaxations and the size correction", "known_error": "As it's run here, against 16 measured levels of s and p elements on a site (12 in Si or Ge), this method was 0.09 eV off on average, or 7% of the gap (34% at worst), where guessing mid-gap is 31% off. That passed our mark. It gave no value for 2 more. The tests of the method as it's run here weren't blind: the calculation, and our rules for which values count, were refined after results on those cases had been seen, though nothing was fitted to them. Formation energies were checked only for 8 interstitial 3d metals in Si, and were 0.43 eV (16%) from measured ones on average, and mostly too low.", "formation_energies": "They are VASP's, all lowered by 0.03 eV, which is our DFT code's difference from it on single points at a charge of 0, each with its own elements. That is because VASP's PAW files here are lighter."}, "values": {"host_band_gap_in_HSE06_eV": 2.09, "stable_charges": [0], "transition_levels": [], "formation_energy_with_fermi_level_at_valence_band_top_eV": {"+1": 0.36, "0": 0.28}, "formation_energy_with_fermi_level_in_mid_gap_eV": 0.28, "growth_for_these_energies": {"favours_the_defect": "most", "chemical_potentials_from_elements_at_0_K_eV": {"Sb": 0.0, "As": -0.71}, "in_equilibrium_with": ["solid AlSb from the Materials Project"]}}, "bader_charges": {"method": "Bader's partition of r²SCAN's density in our DFT code, on VASP's structures and spins, in units of e. They are usually much smaller than formal charges.", "by_the_cell's_charge": {"0": {"guest": -1.95, "atom_that_it_replaces": -2.11, "nearest_neighbours": [{"element": "Al", "count": 4, "mean_charge": 2.08, "in_the_perfect_crystal": 2.11}]}}}, "second_code": {"method": "Our DFT code repeated the stable states in r²SCAN as single points on VASP's structures and spins, with its own PAW files and its own energies of the elements. It then searched each for a lower electronic state, with the spin free and the atoms held. The structures, the band edges, any change in a larger supercell and any hydrogen-like estimate are taken from the first calculation, so those aren't checked.", "formation_energy_from_the_elements_in_mid_gap": {"VASP_eV": 1.01, "dft_eV": 0.98, "difference_as_percent": -3.0}, "search_by_charge": {"0": "It found no state more than 0.05 eV lower."}}}, "HSE06": {"method": {"name": "HSE06 supercell at one k-point, with the atoms relaxed from where r²SCAN left them after a search in PBEsol, and corrected for its size, with r²SCAN's changes of energy in a larger supercell of 128 atoms", "program": "Our DFT code, after the semilocal runs in VASP 6.6.1, with our own scripts for the search, the relaxations and the size correction", "known_error": "As it's run here, against 18 measured levels of s and p elements on a site (13 in Si or Ge), this method was 0.08 eV off on average, or 9% of the gap (36% at worst), and mostly too high, where guessing mid-gap is 32% off. That passed our mark. The tests of the method as it's run here weren't blind: the calculation, and our rules for which values count, were refined after results on those cases had been seen, though nothing was fitted to them."}, "values": {"host_band_gap_eV": 2.09, "stable_charges": [0], "transition_levels": []}}, "DD-RSH-CAM": {"method": {"name": "DD-RSH-CAM supercell at one k-point, with the atoms relaxed from where r²SCAN left them after a search in PBEsol, and corrected for its size, with r²SCAN's changes of energy in a larger supercell of 128 atoms", "program": "Our DFT code, after the semilocal runs in VASP 6.6.1, with our own scripts for the search, the relaxations and the size correction", "known_error": "As it's run here, against 16 measured levels of s and p elements on a site (13 in Si or Ge), this method was 0.10 eV off on average, or 10% of the gap (42% at worst), and mostly too high, where guessing mid-gap is 31% off. That passed our mark. It gave no value for 2 more. The tests of the method as it's run here weren't blind: the calculation, and our rules for which values count, were refined after results on those cases had been seen, though nothing was fitted to them."}, "values": {"stable_charges": null, "transition_levels": null}}}, "formation_energy_from_the_elements_in_mid_gap": {"about": "The guest comes from its element at 0 K, and any atom that it replaces returns to its own, so no compound limits their chemical potentials. The Fermi level is in the middle of HSE06's gap, and each method has its own lowest charge there. The elements have r²SCAN's structures and magnetic orders in each method, but for weak moments and moves worth under 0.05 eV, and any change that r²SCAN found in a larger supercell is added in each. Unless it's noted otherwise, the r²SCAN and rev-vdW-DF2 values are VASP's, shifted by our DFT code's difference from it on single points in r²SCAN. The HSE06 value comes from the same code and supercells as its levels, with no dispersion forces. The rev-vdW-DF2 value comes from single points in VASP on r²SCAN's structures and spins, at each charge within 0.5 eV of the lowest in r²SCAN. HSE06's and rev-vdW-DF2's formation energies haven't been checked against measurements.", "r²SCAN": {"program": "VASP, shifted towards our DFT code", "charge": 0, "energy_eV": 0.98}, "HSE06": {"program": "our DFT code", "charge": 0, "energy_eV": 0.92, "by_charge_with_fermi_level_at_valence_band_top_eV": {"0": 0.92}}, "rev-vdW-DF2": {"program": "VASP, shifted towards our DFT code", "charge": 0, "energy_eV": 1.03}, "agreement": {"on_the_sign": "they agree", "spread_eV": 0.11, "spread_as_percent_of_the_mean_size": 11}}, "explaining_quantities": {"about": "These are for the first supercell, and the charges that came out stable, except those whose energy is only an estimate. Each functional relaxes from the last one's structure, and stops once it's predicted to gain under 8 meV more (16 in r²SCAN, after its first step), so distances may be a few hundredths of an Å off its own minimum, or still the last one's. One k-point can split bonds that should be equal, by as much as 6% for a soft centre in a narrow gap, and so a splitting of that size doesn't show a real distortion. A guest's move off its site may be false too. Orbitals are Kohn–Sham ones at the supercell's one k-point, which misses the band edges, and count from that functional's own valence-band top with no correction for the cell's charge, so they aren't transition levels. The nearest atoms needn't all be bonded.", "host_band_edges_on_r²SCAN's_structure_with_the_mean_potentials_aligned": {"r²SCAN": {"valence_band_top_eV": 0.0, "conduction_band_bottom_eV": 1.81}, "HSE06": {"valence_band_top_eV": -0.24, "conduction_band_bottom_eV": 1.85}}, "host_static_permittivity_in_r²SCAN_principal_values": [10.2, 10.2, 10.2], "r²SCAN": {"moments_and_shares": "within VASP's atomic spheres", "nearest_atoms_of_the_replaced_atom_Å": {"Al": [2.46, 2.46, 2.46, 2.46]}, "by_charge": {"0": {"no_atom_moved_in_this_functional": true, "nearest_atoms_Å": {"Al": [2.59, 2.59, 2.59, 2.59]}, "guest_off_its_site_Å": 0.01, "largest_move_of_a_host_atom_Å": 0.14, "the_cell's_moment_μB": 0, "highest_filled_orbital": {"eV": 0.0, "percent_on_the_guest": 10}, "lowest_empty_orbital": {"eV": 2.33, "percent_on_the_guest": 2}}}}, "HSE06": {"moments_and_shares": "Hirshfeld's and Voronoi's, in our DFT code", "nearest_atoms_of_the_replaced_atom_Å": {"Al": [2.46, 2.46, 2.46, 2.46]}, "by_charge": {"0": {"no_atom_moved_in_this_functional": true, "nearest_atoms_Å": {"Al": [2.59, 2.59, 2.59, 2.59]}, "guest_off_its_site_Å": 0.01, "largest_move_of_a_host_atom_Å": 0.14, "the_cell's_moment_μB": 0, "highest_filled_orbital": {"eV": -0.05, "percent_on_the_guest": 9}, "lowest_empty_orbital": {"eV": 2.64, "percent_on_the_guest": 1}}}}, "DD-RSH-CAM": {"moments_and_shares": "Hirshfeld's and Voronoi's, in our DFT code", "nearest_atoms_of_the_replaced_atom_Å": {"Al": [2.46, 2.46, 2.46, 2.46]}, "by_charge": {"+1": {"is_settled": false, "nearest_atoms_Å": {"Al": [2.6, 2.6, 2.64, 2.64]}, "guest_off_its_site_Å": 0.03, "largest_move_of_a_host_atom_Å": 0.16, "the_cell's_moment_μB": 1, "moment_on_the_guest_μB": 0.15, "highest_filled_orbital": {"eV": -0.12, "percent_on_the_guest": 6}, "lowest_empty_orbital": {"eV": 0.46, "percent_on_the_guest": 13}}, "0": {"is_settled": false, "no_atom_moved_in_this_functional": true, "nearest_atoms_Å": {"Al": [2.59, 2.59, 2.59, 2.59]}, "guest_off_its_site_Å": 0.01, "largest_move_of_a_host_atom_Å": 0.14, "the_cell's_moment_μB": 0, "highest_filled_orbital": {"eV": -0.05, "percent_on_the_guest": 9}, "lowest_empty_orbital": {"eV": 2.77, "percent_on_the_guest": 1}}}}}, "structure": {"host": {"relaxed_in": "r²SCAN", "relaxed_by": "our DFT code", "cell": {"a": 5.679}, "sites": [["Al", "4a", 0, 0, 0], ["As", "4c", 0.25, 0.25, 0.25]], "starting_structure": "a measured one from the Crystallography Open Database"}, "defect_in_r²SCAN": {"supercell_vectors_Å": [[-8.518, 0.0, 8.518], [0.0, 8.518, 8.518], [-8.518, 8.518, 0.0]], "the_16_nearest_atoms_from_the_guest_by_charge_Å": {"0": [["Al", 1.49, -1.5, 1.5], ["Al", 1.49, 1.5, -1.5], ["Al", -1.5, -1.49, -1.5], ["Al", -1.5, 1.5, 1.5], ["As", 2.85, -2.86, 0.0], ["As", 2.85, 0.0, -2.86], ["As", 0.0, -2.86, -2.86], ["As", 2.85, 0.0, 2.86], ["As", 2.86, 2.86, 0.01], ["As", -0.02, 2.86, -2.86], ["As", 0.0, 2.86, 2.86], ["As", -0.01, -2.86, 2.86], ["As", -2.86, 2.86, -0.01], ["As", -2.86, -0.01, 2.86], ["As", -2.86, 0.01, -2.86], ["As", -2.86, -2.86, 0.01]]}}}, "notes": {"on all the methods": ["Charges from +2 to −2 were calculated, in a supercell of 54 atoms whose images lie 12.0 Å apart. There, at one mean-value k-point, away from Γ, VASP relaxed 27 defect structures with PBEsol, and then, with r²SCAN, the best at each charge that the defect held. A relaxation stops, often at its first step in the second functional, once it is predicted to gain under 4 meV more in the first or 8 meV in the second (16 after its first step), and that gain is counted. One that runs out of steps may have up to 50 meV left. The size correction (after Kumagai and Oba) uses a static permittivity of 10.3. Of the structures in PBEsol, 12 began from random distortions, at charges of +2, +1 and 0. Where PBEsol left other forms near the best there, the lowest few were relaxed in r²SCAN too. That stage found no clearly lower state that is counted.", "An electron that might trap itself beside it wasn't sought.", "Every value leaves out spin–orbit coupling, which in r²SCAN narrows the host's gap by 0.09 eV (5%).", "The host was relaxed with its symmetry kept. On a coarser k-mesh that both codes took, VASP's gap with the supercell's PAW files differs from our DFT code's in HSE06 by +0.011 eV (+0.5%), and in DD-RSH-CAM by +0.055 eV (+2.5%). The conduction-band bottom is set by our DFT code's gap, so depths below it from VASP's cells would change by as much against VASP's own.", "DD-RSH-CAM's share of exact exchange comes from the electronic permittivity in r²SCAN, and wasn't made self-consistent. Fitted to the screening in the random-phase approximation on r²SCAN's bands, its inverse range is 1.19 Å⁻¹.", "The search can still miss a lower structure. In 91 settled defects of a random sample, twelve further random starting structures at each charge that they held lowered the least energy at some Fermi level by over 0.1 eV in 11, in r²SCAN's first supercell. The median of those falls was 0.4 eV (17% of the gap), and the largest 1.9 eV. Counting unstable charges too, 27 of 424 states fell by over 0.1 eV. This record's values include no such further random structures.", "To scale any error here, 0.1 eV is 4.8% of this crystal's gap in HSE06. The tests and other runs of ours that the methods' notes cite mostly used earlier builds of the programs."], "on r²SCAN": ["Aligned by the mean electrostatic potential, HSE06's valence-band top lies 0.24 eV below r²SCAN's, and its conduction-band bottom 0.05 eV above r²SCAN's, whose gap is 1.81 eV with the supercell's settings. Unless it is said below, a deep level stays put while those edges move, so its depth changes by that edge's shift.", "With r²SCAN, VASP also relaxed the states that are stable or nearly so in a larger supercell, of 128 atoms whose images lie 16.1 Å apart, and corrected them likewise. That changed their energies by −0.05 eV at +1 and −0.04 eV at 0. The results include those changes, while the structures are the first cell's. Any other charge takes the change of the nearest one that was repeated. Counting from the valence-band top, the first cell alone gave no level in the gap.", "The defect is neutral at every Fermi level, with no level in the gap. No positive state was found to be stable in the gap (though the crossing (+1/0) lies only 0.08 eV inside the valence band).", "At a charge of 0, it has 4 Al at 2.59 Å, where As had 4 Al at 2.46 Å.", "At a charge of +2 and +1, where it isn't stable, the last carriers may be the band's own, which only so small a cell holds near the defect.", "The chemical potentials rest on energies at 0 K in r²SCAN, by our DFT code, of the elements, the host and any competing phases, each relaxed within its symmetry and searched for lower magnetic states in small cells. Those phases were picked from lists of known and predicted crystals by earlier calculations and learned potentials' estimates, so one may have been missed. Unmeasured cells that seem to be only the host with a little of the guest weren't counted.", "The formation energy depends only on the difference between the two chemical potentials, and other pairs may give the same.", "Only the nearest neighbours are listed, so longer bonds may be left out."], "on HSE06": ["Our DFT code then relaxed the perfect cell and four of the defect's structures in HSE06, on the same lattice. The perfect cell's atoms hardly moved. The valence-band top is the perfect cell's highest level, moved by HSE06's step from its k-point to the true top, and the gap of 2.1 eV is HSE06's by our DFT code.", "At each structure's end our DFT code searched for a lower electronic state, with the net spin free. The atoms were held in that search, so it can miss a state that is lower only once they have moved. For the states that count it found none more than 0.03 eV lower.", "With r²SCAN, VASP also relaxed the states that are stable or nearly so in a larger supercell, of 128 atoms whose images lie 16.1 Å apart, and corrected them likewise. That changed their energies by −0.05 eV at +1 and −0.04 eV at 0. HSE06 wasn't run in that cell, and its energies at those charges are given the same changes. Any other charge takes the change of the nearest one that was repeated.", "The defect is neutral at every Fermi level, with no level found in the gap. No positive state was found to be stable in the gap (though the crossing (+1/0) lies only 0.03 eV inside the valence band). No negative state was found to be stable in the gap.", "Counting from the valence-band top, the study from r²SCAN's energies, in the same gap, has no level in the gap.", "At a charge of 0, it has 4 Al at 2.59 Å, where As had 4 Al at 2.46 Å.", "The defect's own relaxation in HSE06 gained 0.01 eV at +2, 0.01 eV at +1 and 0.00 eV at 0.", "Only the nearest neighbours are listed, so longer bonds may be left out."], "on DD-RSH-CAM": ["Our DFT code then relaxed the perfect cell and four of the defect's structures in DD-RSH-CAM, on the same lattice. The perfect cell's atoms hardly moved. The valence-band top is the perfect cell's highest level, moved by DD-RSH-CAM's step from its k-point to the true top, and the gap of 2.2 eV is DD-RSH-CAM's by our DFT code. DD-RSH-CAM's share of exact exchange falls from 100% at short range to 12% at long range, which is the inverse of the crystal's electronic permittivity, and is half way between at 0.4 Å.", "At each structure's end our DFT code searched for a lower electronic state, with the net spin free. The atoms were held in that search, so it can miss a state that is lower only once they have moved. For the states that count it found none more than 0.03 eV lower.", "With r²SCAN, VASP also relaxed the states that are stable or nearly so in a larger supercell, of 128 atoms whose images lie 16.1 Å apart, and corrected them likewise. That changed their energies by −0.05 eV at +1 and −0.04 eV at 0. DD-RSH-CAM wasn't run in that cell, and its energies at those charges are given the same changes. Any other charge takes the change of the nearest one that was repeated.", "Its levels in DD-RSH-CAM aren't settled, since at a charge of +1 a carrier has a wide orbital, which in so small a cell gains up to 0.2 eV too much by exchange with itself.", "Counting from the valence-band top, the study from r²SCAN's energies, in HSE06's gap of 2.1 eV, has no level in the gap.", "These further numbers aren't settled. By DD-RSH-CAM's own states, at +2, +1 and 0, (+1/0) lies 0.08 eV above the valence-band top. The energy of so spread a hole depends on the cell. At its one k-point, the perfect crystal's highest filled level lies 0.12 eV below the valence-band top, and the hole gains up to 0.21 eV by exchange with itself."]}, "run_times": ["HSE06 single point, with a search for lower states, in our DFT code (54 atoms): 133 s on 8 vCPUs (AMD EPYC).", "HSE06 relaxation, with a search for lower states, in our DFT code, 5 runs (54 atoms): 56 to 345 s each on 8 vCPUs (AMD EPYC, Intel Xeon).", "HSE06 band edges of the host in our DFT code (2 atoms): 4 s on 16 vCPUs (AMD EPYC).", "DD-RSH-CAM single point, with a search for lower states, in our DFT code (54 atoms): 137 s on 8 vCPUs (AMD EPYC).", "DD-RSH-CAM relaxation, with a search for lower states, in our DFT code, 5 runs (54 atoms): 70 to 1,564 s each on 8 vCPUs (AMD EPYC, Intel Xeon).", "DD-RSH-CAM band edges of the host in our DFT code (2 atoms): 8 s on 16 vCPUs (AMD EPYC).", "HSE06 single point of a reference in our DFT code, 2 runs (2 atoms): 18 to 28 s each on 8 vCPUs (AMD EPYC).", "r²SCAN single point, with a search for lower states, in our DFT code, 2 runs (54 atoms): 31 to 86 s each on 8 vCPUs (AMD EPYC, Intel Xeon).", "r²SCAN single point of a reference in our DFT code, 2 runs (2 atoms): 5 s each on 8 vCPUs (AMD EPYC)."]}